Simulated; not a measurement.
{"formula": "CdGeP2", "space_group": "I-42d", "property": "the electronic and static permittivities, Born charges and optical vibrations at Γ", "method": {"name": "the dielectric response, starting from the crystal as relaxed in r²SCAN+rVV10", "program": "our DFT code", "run_in": "r²SCAN+rVV10", "as_run": ["Our DFT code calculated the response to a field by perturbation theory in r²SCAN, and the vibrations at Γ from displacements in r²SCAN+rVV10, for the relaxed crystal."], "by_quantity": ["birefringence: r²SCAN, of the electrons alone, at long wavelengths; in size", "electronic permittivity: r²SCAN", "refractive index: r²SCAN, of the electrons alone, at long wavelengths"], "in_general": "Perturbation theory gives the electronic permittivity and, except in most magnets, the Born charges. Where it can't take the ground state's functional, another stands in. Harmonic vibrations give the ions' part. Against measurements, r²SCAN's electronic permittivity was typically 5% off (HSE06's 2%), at worst 31% high or 66% low, and the top frequency 3%. Across 120 crystals, r²SCAN's static permittivity was typically 4% off below 20, and 21% above. Our DFT code gives the electrons' response and force constants. A repeat uses VASP. Our own scripts take slopes where runs give only forces or Berry phases, impose symmetry and sum rules, find the modes, and apply Gonze and Lee's formulas.", "caveats": ["In our tests r²SCAN's ε∞ was 7% above measurement in GaAs, but 29% in Cu₂O, whose band edge has d states."]}, "notes": ["Our DFT code calculated the response to a field by perturbation theory in r²SCAN, and the vibrations at Γ from displacements in r²SCAN+rVV10, for the relaxed crystal."], "caution": "Some of these results are doubtful; see the notes after them.", "values": {"electronic_permittivity": "10.75 (in r²SCAN)", "static_permittivity": 13.0, "refractive_index": "3.279 (in r²SCAN)", "birefringence": "0.02 (in r²SCAN)", "lowest_optical_vibration_at_Γ_in_cm⁻¹": 63, "highest_vibration_at_Γ_without_the_longitudinal_shift_in_cm⁻¹": 389, "highest_vibration_at_Γ_with_the_longitudinal_shift_in_cm⁻¹": 398}, "structure": {"cell": {"a": 5.74, "c": 10.788}, "sites": [["Cd", "4a", 0, 0, 0], ["Ge", "4b", 0, 0, 0.5], ["P", "8d", 0.2831, 0.25, 0.125]], "relaxed_in": "r²SCAN+rVV10", "starting_structure": "a measured one from the Crystallography Open Database"}, "notes_on_the_results": {"notes": ["Electronic permittivity ε∞, with the ions held: 10.71 in the plane of a and b and 10.84 along c, with a mean of 10.75. Well below the gap and above the vibrations, the mean gives a refractive index of 3.279, and the birefringence is 0.020, with the higher index for a field along c. In r²SCAN, whose gaps are usually too narrow, the least direct gap is only 1.31 eV, so the index and the figures that follow from it may be too large. In our tests r²SCAN's ε∞ was 7% above measurement in GaAs, but 29% in Cu₂O, whose band edge has d states.", "Born charges in e, as means over directions: Cd +1.98 (principal values +1.69, +2.12 and +2.12), Ge +2.27, P −2.12 (principal values −2.34, −2.09 and −1.95).", "Static permittivity, with the ions free and the cell held: 13.1 in the plane of a and b and 13.0 along c, with a mean of 13.0. Of the 2.29 that the ions add to the mean, 0.66 comes from the vibration at 349 cm⁻¹ (kinetic energy 69% P and 29% Ge), 0.54 from that at 289 cm⁻¹ (82% P) and 0.31 from that at 287 cm⁻¹ (85% P and 14% Cd). The lowest vibration that adds 0.1 or more is at 120 cm⁻¹ (53% Ge, 31% Cd and 17% P), and adds 0.15. The polar vibrations' mean frequency, weighted by what each adds and taken over inverse squares, is 258 cm⁻¹. That leaves out those under 120 cm⁻¹, which together add only 0.04.", "Optical vibrations at Γ, without the longitudinal shift, in cm⁻¹: 63* (×2), 84, 89*, 120* (×2), 181* (×2), 223, 287* (×2), 289*, 299, 317, 349* (×2), 353, 369, 376* (×2), 389*. Those marked * are infrared-active. The lowest one's kinetic energy is 78% Cd and 15% P, and the highest one's 81% P and 19% Ge. With the field that a long polar wave brings, the highest frequency in any direction is 398 cm⁻¹."], "on_the_method": {"caveats": ["In r²SCAN, whose gaps are usually too narrow, the least direct gap is only 1.31 eV, so the index and the figures that follow from it may be too large."]}}, "run_times": {"this_calculation": ["Our DFT code, r²SCAN+rVV10 finite-difference Γ-point phonons with their ground state (8 atoms, 147 k-points): 83 s on 16 vCPUs (AMD EPYC).", "Our DFT code, r²SCAN DFPT permittivity and Born charges with their ground state, 2 runs (8 atoms): 3.5 min (147 k-points, 256-point k-mesh for the field's response in a reduced basis) and 7.1 min (600 k-points, 1,152-point non-uniform k-mesh for the field's response in a reduced basis) on 16 vCPUs (AMD EPYC).", "Together these used 3.2 vCPU-hours."]}}